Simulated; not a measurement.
{"formula": "Ba2Co(BO3)2", "space_group": "C2/m", "property": "band gap", "method": {"name": "HSE06, without phonons or spin–orbit coupling", "program": "dft", "known_error": "In our tests on 44 magnetic insulators of 3d metals, HSE06 missed the measured gap, mostly an edge of absorption, by 0.7 eV on average, and was usually too wide."}, "notes": ["Whether the gap is direct is judged in the zone of the magnetic cell, which is twice as large as the crystal's primitive cell and folds its bands.", "Excitations within a partly filled d shell can absorb light far below this gap.", "The remaining notes are on the crystal's structure and ground state.", "r²SCAN+U can choose the wrong magnetic order, or give one to a crystal that really has none."], "structure": {"cell": {"a": 12.06, "b": 5.311, "c": 10.425, "beta": 118.07}, "sites": [["Ba", "4i", 0.0907, 0, 0.4031], ["Ba", "4i", 0.329, 0, 0.8512], ["Co", "4i", 0.3872, 0, 0.2014], ["B", "4i", 0.0914, 0, 0.9343], ["B", "4i", 0.3628, 0, 0.4255], ["O", "4i", 0.2047, 0, 0.0577], ["O", "4i", 0.3511, 0, 0.55], ["O", "8j", 0.034, 0.2263, 0.8705], ["O", "8j", 0.1334, 0.2793, 0.644]], "relaxed_in": "r²SCAN+U (U = 2.3 eV on Co)", "starting_structure": "a calculated one from the Open Quantum Materials Database"}, "values": {"band_gap_eV": 4.69, "gap_type": "indirect, but nearly direct", "least_direct_gap_eV": 4.71, "sizes_of_the_largest_moments_within_atomic_spheres_μB": {"Co": 2.57}}, "ground_state": {"method": "r²SCAN+U", "program": "dft", "energy_above_hull_meV_per_atom": 0, "band_gap_eV": 3.55, "magnetic_order": "antiferromagnetic"}, "run_times": {"this_property": ["HSE06 single point with band energies (44 atoms, 12 k-points, bands at 2 k-points, spin-polarised): 8.6 min on 32 vCPUs (AMD EPYC)."]}}